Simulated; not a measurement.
{"material": "Ba(110) on CaF₂(111) (fluorite structure)", "family": "metal films on oxides and halides", "design": {"metal": "Ba(110)", "substrate": "CaF2(111)"}, "interface": "Ba(110) on CaF₂(111) (fluorite structure)", "metal_structure": "bcc", "model": "A clean film on a clean face, at 0 K. It is strained to a common cell with at least six of its atoms to a layer, and never to a smaller one or a multiple of that, even where the two lattices match, so it usually meets the face at many different sites. The work of adhesion is the work to part them, or twice the metal's surface energy if that is less. The contact angle follows from it by the Young–Dupré equation.", "method": "r²SCAN+rVV10 with PAW at 450 eV, in the DFT code. The learned potential PET-MAD searched for the face's reconstruction and the film's placing, and DFT relaxed the lowest that it found, with the ceramic's lower half held and the film's outer layers rigid. There is no dipole correction. Each material's crystal and surface energy, and an insulator's band edges, were calculated once beforehand, and aren't among this design's timed runs.", "check_against_measurements": {"summary": "The work of adhesion was compared with published wetting, mostly read at second hand (Harding 1970, Ogino 1973, Li 1992, Gladkikh 2015, and others). Nearly all is of liquid drops, whose works were divided by 0.78, the median ratio of the liquids' measured tensions to the calculated surface energies. On 46 pairs, changes were 0.73 J/m² off, against 0.84 for predicting none, but changes of substrate alone were no better than predicting none, and Fe, Co and Ni on silica came out about 1 J/m² too low. So the least change is supported only for a change of metal. A single contact angle, fitted to all pairs, does better, at 0.60. Pairs that reacted in the laboratory were left out, though some are allowed here, such as Ti on MgO. The angle was not scored, and the height and the barrier are unchecked. Three pairs that were found later, on Y₂O₃ and BaTiO₃, were missed by 0.4 to 0.6 J/m², and leave those figures nearly as they are. Only 16 of the listed crystals were compared, so the rest are unchecked, as are films of Sb, Bi and compounds.", "properties": {"work of adhesion": {"bar": "missed, with an error in a change of 0.73 J/m² where at most 0.45 was allowed, and 73% of signs right where 80% were needed", "least_change_taken_as_resolved": "0.8 J/m²"}}, "failed": {"a work of adhesion's change between two substrates": "an error in a change of 0.68 J/m², against a bar of 0.45 and 0.60 for predicting no change"}}, "work_of_adhesion_J_per_m2": 0.3, "work_to_part_J_per_m2": 0.3, "work_to_part_before_sides_relax_J_per_m2": 0.38, "work_to_part_by_PET_MAD_J_per_m2": 0.5, "given_back_as_sides_relax_J_per_m2": {"film": 0.03, "ceramic": 0.05}, "contact_angle_degrees": 104, "metal_surface_energy_J_per_m2": 0.4, "ceramic_surface_energy_mean_of_both_faces_J_per_m2": 0.6, "first_layer_above_highest_ceramic_atom_angstrom": 2.7, "first_layer_to_nearest_ceramic_atom": {"Ba–F": {"least_angstrom": 2.77, "mean_angstrom": 2.9, "film_atoms": 8, "film_atoms_near_the_least": 7, "near_means_within_angstrom": 0.35}, "Ba–Ca": {"least_angstrom": 3.83, "mean_angstrom": 4.01, "film_atoms": 8, "film_atoms_near_the_least": 8, "near_means_within_angstrom": 0.35}}, "in_the_top_angstrom_of_a_cell_of_the_bare_face": "1 F and 1 Ca", "area_angstrom2": 139.7, "film_principal_strains": [0.0246, -0.0392], "angle_as_laid_between_film_shortest_in_plane_bond_and_face_shortest_repeat_degrees": 10.9, "k_mesh": [3, 2, 1], "electron_barrier_with_HSE06_edges_eV": 1.49, "ceramic_HSE06_gap_on_its_mesh_eV": 9.53, "barrier_range_over_the_middle_atoms_eV": 0.35, "barrier_definition": "The bulk's HSE06 conduction edge, lined up on the electrostatic potential at the slab's middle atoms, less the slab's r²SCAN+rVV10 Fermi level. The range is the span of those atoms' line-ups. That span is between single sites of a thin, relaxed slab, and isn't the mean's error. In 173 test designs the innermost atoms alone moved the mean by at most about 0.25 eV.", "bulk_HSE06_and_r2SCAN_edges_seconds_on_16_CPUs": 4, "structure_relaxed_by_PET_MAD": {"cell_angstrom": [[7.66, 6.633, 0.0], [-9.574, 9.95, 0.0], [0.0, 0.0, 32.382]], "elements": ["F", "F", "F", "F", "F", "F", "F", "F", "F", "F", "F", "Ca", "Ca", "Ca", "Ca", "Ca", "Ca", "Ca", "Ca", "Ca", "Ca", "Ca", "F", "F", "F", "F", "F", "F", "F", "F", "F", "F", "F", "F", "F", "F", "F", "F", "F", "F", "F", "F", "F", "F", "Ca", "Ca", "Ca", "Ca", "Ca", "Ca", "Ca", "Ca", "Ca", "Ca", "Ca", "F", "F", "F", "F", "F", "F", "F", "F", "F", "F", "F", "F", "F", "F", "F", "F", "F", "F", "F", "F", "F", "F", "Ca", "Ca", "Ca", "Ca", "Ca", "Ca", "Ca", "Ca", "Ca", "Ca", "Ca", "F", "F", "F", "F", "F", "F", "F", "F", "F", "F", "F", "Ba", "Ba", "Ba", "Ba", "Ba", "Ba", "Ba", "Ba", "Ba", "Ba", "Ba", "Ba", "Ba", "Ba", "Ba", "Ba", "Ba", "Ba", "Ba", "Ba", "Ba", "Ba", "Ba", "Ba", "Ba", "Ba", "Ba", "Ba", "Ba", "Ba", "Ba", "Ba"], "positions_angstrom": [[-1.91, 12.162, 5.5], [-7.655, 8.845, 5.5], [0.004, 8.845, 5.5], [1.919, 12.162, 5.5], [-3.825, 8.845, 5.5], [1.919, 5.528, 5.5], [3.834, 8.845, 5.5], [-1.91, 5.528, 5.5], [-5.74, 12.162, 5.5], [5.749, 5.528, 5.5], [0.004, 2.212, 5.5], [-3.828, 11.054, 6.313], [-1.914, 14.371, 6.313], [-1.914, 7.737, 6.313], [0.001, 11.054, 6.313], [-5.743, 7.737, 6.313], [0.001, 4.42, 6.313], [1.916, 7.737, 6.313], [-3.828, 4.42, 6.313], [-7.658, 11.054, 6.313], [3.831, 4.42, 6.313], [5.746, 7.737, 6.313], [-5.742, 9.95, 7.116], [-3.827, 13.266, 7.116], [-3.827, 6.633, 7.116], [-1.912, 9.95, 7.116], [0.002, 13.266, 7.116], [-1.912, 3.316, 7.116], [0.002, 6.633, 7.116], [1.917, 9.95, 7.116], [-9.572, 9.95, 7.116], [1.917, 3.316, 7.116], [3.832, 6.633, 7.116], [-3.829, 11.056, 8.659], [-1.914, 14.372, 8.659], [-1.914, 7.739, 8.659], [0.001, 11.056, 8.659], [-5.744, 7.739, 8.659], [0.001, 4.422, 8.659], [1.916, 7.739, 8.659], [-3.829, 4.422, 8.659], [-7.659, 11.056, 8.659], [3.83, 4.422, 8.659], [5.745, 7.739, 8.659], [-5.745, 9.95, 9.454], [-3.83, 13.267, 9.454], [-3.83, 6.633, 9.454], [-1.915, 9.95, 9.454], [0.0, 13.267, 9.454], [-1.915, 3.317, 9.454], [0.0, 6.633, 9.454], [1.915, 9.95, 9.454], [0.0, 0.0, 9.454], [1.915, 3.317, 9.454], [3.83, 6.633, 9.454], [-1.926, 12.167, 10.393], [-7.656, 8.849, 10.412], [-0.023, 8.848, 10.321], [1.896, 12.18, 10.343], [-3.836, 8.855, 10.381], [1.922, 5.526, 10.335], [3.831, 8.836, 10.317], [-1.922, 5.528, 10.318], [-5.721, 12.152, 10.38], [5.756, 5.527, 10.393], [0.026, 2.203, 10.351], [-5.722, 9.953, 12.04], [-3.842, 13.287, 12.041], [-3.834, 6.625, 11.931], [-1.914, 9.935, 11.989], [-0.02, 13.262, 12.024], [-1.911, 3.301, 11.876], [-0.007, 6.64, 11.888], [1.898, 9.936, 11.867], [-1.907, 16.613, 12.03], [1.953, 3.332, 11.942], [3.818, 6.659, 11.953], [-1.904, 12.156, 12.67], [-7.66, 8.854, 12.718], [-0.01, 8.819, 12.572], [1.924, 12.127, 12.602], [-3.819, 8.8, 12.671], [1.876, 5.55, 12.581], [3.817, 8.873, 12.574], [-1.932, 5.481, 12.561], [-5.73, 12.182, 12.655], [5.721, 5.579, 12.671], [0.024, 2.266, 12.615], [-3.705, 11.012, 13.768], [-1.986, 14.416, 13.756], [-1.893, 7.585, 13.705], [0.13, 10.908, 13.71], [-5.731, 7.661, 13.722], [-0.03, 4.456, 13.543], [1.879, 7.861, 13.676], [-3.868, 4.362, 13.566], [-7.577, 11.147, 13.739], [3.71, 4.564, 13.747], [5.751, 7.888, 13.709], [-3.715, 18.677, 16.329], [-2.382, 14.62, 16.509], [-7.759, 23.95, 16.456], [-7.99, 19.653, 16.016], [-6.73, 15.401, 16.42], [0.457, 17.901, 16.463], [-12.446, 20.536, 16.399], [-3.504, 23.139, 16.37], [-1.378, 20.401, 19.755], [-0.796, 16.219, 19.94], [-6.044, 25.349, 19.903], [-5.68, 21.205, 19.7], [-5.078, 17.042, 19.869], [-4.713, 12.913, 19.808], [-9.958, 22.04, 19.754], [-9.346, 17.928, 19.764], [-3.224, 18.732, 23.34], [-2.746, 14.586, 23.34], [-8.012, 23.707, 23.34], [-7.533, 19.561, 23.34], [-7.054, 15.415, 23.34], [1.084, 17.903, 23.34], [-11.842, 20.39, 23.34], [-3.703, 22.878, 23.34], [-1.31, 20.39, 26.882], [-0.831, 16.244, 26.882], [-6.097, 25.365, 26.882], [-5.618, 21.22, 26.882], [-5.139, 17.074, 26.882], [-4.661, 12.928, 26.882], [-9.927, 22.049, 26.882], [-9.448, 17.903, 26.882]]}, "structure_relaxed_by_DFT": {"cell_angstrom": [[7.66, 6.633, 0.0], [-9.574, 9.95, 0.0], [0.0, 0.0, 32.382]], "elements": ["F", "F", "F", "F", "F", "F", "F", "F", "F", "F", "F", "Ca", "Ca", "Ca", "Ca", "Ca", "Ca", "Ca", "Ca", "Ca", "Ca", "Ca", "F", "F", "F", "F", "F", "F", "F", "F", "F", "F", "F", "F", "F", "F", "F", "F", "F", "F", "F", "F", "F", "F", "Ca", "Ca", "Ca", "Ca", "Ca", "Ca", "Ca", "Ca", "Ca", "Ca", "Ca", "F", "F", "F", "F", "F", "F", "F", "F", "F", "F", "F", "F", "F", "F", "F", "F", "F", "F", "F", "F", "F", "F", "Ca", "Ca", "Ca", "Ca", "Ca", "Ca", "Ca", "Ca", "Ca", "Ca", "Ca", "F", "F", "F", "F", "F", "F", "F", "F", "F", "F", "F", "Ba", "Ba", "Ba", "Ba", "Ba", "Ba", "Ba", "Ba", "Ba", "Ba", "Ba", "Ba", "Ba", "Ba", "Ba", "Ba", "Ba", "Ba", "Ba", "Ba", "Ba", "Ba", "Ba", "Ba", "Ba", "Ba", "Ba", "Ba", "Ba", "Ba", "Ba", "Ba"], "positions_angstrom": [[-1.91, 12.162, 5.5], [-7.655, 8.845, 5.5], [0.004, 8.845, 5.5], [1.919, 12.162, 5.5], [-3.825, 8.845, 5.5], [1.919, 5.528, 5.5], [3.834, 8.845, 5.5], [-1.91, 5.528, 5.5], [-5.74, 12.162, 5.5], [5.749, 5.528, 5.5], [0.004, 2.212, 5.5], [-3.828, 11.054, 6.313], [-1.914, 14.371, 6.313], [-1.914, 7.737, 6.313], [0.001, 11.054, 6.313], [-5.743, 7.737, 6.313], [0.001, 4.42, 6.313], [1.916, 7.737, 6.313], [-3.828, 4.42, 6.313], [-7.658, 11.054, 6.313], [3.831, 4.42, 6.313], [5.746, 7.737, 6.313], [-5.742, 9.95, 7.116], [-3.827, 13.266, 7.116], [-3.827, 6.633, 7.116], [-1.912, 9.95, 7.116], [0.002, 13.266, 7.116], [-1.912, 3.316, 7.116], [0.002, 6.633, 7.116], [1.917, 9.95, 7.116], [-9.572, 9.95, 7.116], [1.917, 3.316, 7.116], [3.832, 6.633, 7.116], [-3.829, 11.056, 8.659], [-1.914, 14.372, 8.659], [-1.914, 7.739, 8.659], [0.001, 11.056, 8.659], [-5.744, 7.739, 8.659], [0.001, 4.422, 8.659], [1.916, 7.739, 8.659], [-3.829, 4.422, 8.659], [-7.659, 11.056, 8.659], [3.83, 4.422, 8.659], [5.745, 7.739, 8.659], [-5.745, 9.95, 9.454], [-3.83, 13.267, 9.454], [-3.83, 6.633, 9.454], [-1.915, 9.95, 9.454], [0.0, 13.267, 9.454], [-1.915, 3.317, 9.454], [0.0, 6.633, 9.454], [1.915, 9.95, 9.454], [0.0, 0.0, 9.454], [1.915, 3.317, 9.454], [3.83, 6.633, 9.454], [-1.92, 12.155, 10.275], [-7.66, 8.864, 10.278], [-0.021, 8.853, 10.229], [1.902, 12.165, 10.235], [-3.841, 8.849, 10.256], [1.912, 5.529, 10.231], [3.828, 8.841, 10.22], [-1.922, 5.518, 10.213], [-5.716, 12.144, 10.273], [5.755, 5.536, 10.272], [0.033, 2.208, 10.248], [-5.718, 9.937, 11.878], [-3.839, 13.31, 11.855], [-3.842, 6.652, 11.774], [-1.954, 9.891, 11.841], [-0.016, 13.314, 11.812], [-1.9, 3.263, 11.744], [-0.033, 6.664, 11.752], [1.894, 9.91, 11.746], [-1.904, 16.606, 11.861], [2.0, 3.315, 11.802], [3.843, 6.66, 11.786], [-1.867, 12.174, 12.601], [-7.665, 8.865, 12.671], [-0.033, 8.826, 12.577], [1.907, 12.118, 12.537], [-3.842, 8.79, 12.65], [1.866, 5.564, 12.516], [3.817, 8.85, 12.553], [-1.942, 5.463, 12.491], [-5.662, 12.175, 12.648], [5.718, 5.598, 12.641], [0.069, 2.251, 12.578], [-3.713, 11.042, 13.513], [-1.987, 14.381, 13.506], [-1.915, 7.556, 13.511], [0.028, 11.02, 13.29], [-5.772, 7.626, 13.494], [-0.017, 4.451, 13.225], [1.892, 7.8, 13.386], [-3.856, 4.39, 13.227], [-7.56, 11.114, 13.505], [3.709, 4.607, 13.523], [5.79, 7.883, 13.495], [-3.587, 18.629, 16.19], [-2.44, 14.545, 16.271], [-7.913, 23.816, 16.229], [-7.82, 19.543, 16.253], [-6.688, 15.209, 16.197], [0.565, 17.787, 16.277], [-12.393, 20.582, 16.196], [-3.628, 23.171, 16.189], [-1.41, 20.402, 19.638], [-0.931, 16.236, 19.811], [-6.172, 25.367, 19.741], [-5.684, 21.234, 19.67], [-5.226, 17.086, 19.738], [-4.761, 12.93, 19.678], [-10.0, 22.02, 19.662], [-9.496, 17.899, 19.752], [-3.289, 18.732, 23.27], [-2.81, 14.586, 23.27], [-8.076, 23.707, 23.27], [-7.598, 19.561, 23.27], [-7.119, 15.416, 23.27], [1.02, 17.903, 23.27], [-11.906, 20.391, 23.27], [-3.768, 22.878, 23.27], [-1.374, 20.391, 26.812], [-0.895, 16.245, 26.812], [-6.161, 25.366, 26.812], [-5.683, 21.22, 26.812], [-5.204, 17.074, 26.812], [-4.725, 12.928, 26.812], [-9.991, 22.049, 26.812], [-9.512, 17.903, 26.812]]}, "run_times": ["search of a film's placings with PET-MAD (131 atoms): 176 s on 16 vCPUs (Intel Xeon).", "r²SCAN+rVV10 relaxation of a slab, 5 runs (32 to 131 atoms): 62 to 1,056 s each on 16 vCPUs (AMD EPYC, Intel Xeon).", "r²SCAN+rVV10 levels of a slab (131 atoms): 95 s on 16 vCPUs (AMD EPYC)."]}